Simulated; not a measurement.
{"formula": "VFeRuGe", "space_group": "F-43m", "property": "Mössbauer parameters", "of": {"nucleus": "99Ru"}, "method": {"name": "r²SCAN", "program": "dft", "known_error": "In our tests its isomer shifts missed 11 measured ones by 0.06 mm/s on average, of a range of 1.9."}, "notes": ["The parameters are for atoms at rest. Velocities are for the γ ray of 89.4 keV. The coupling is eQVzz, for the excited level's tabulated quadrupole moment Q of +231 mb (Stone, IAEA, INDC(NDS)-0833, 2021).", "The hyperfine field rests on the calculated magnetic order, leaves out its orbital and dipolar parts, which can be as large, and isn't given as a value. In our tests on two oxides, with parallel spins, it was 0.9 and 2.9 times the measured one.", "The isomer shift is against Ru metal, from the density at the nucleus by a straight line that is fitted to the measured shifts of 11 sites. Four of those are complex ions, which we calculated in salts of our own choice. We haven't compared this nucleus's calculated couplings with measured ones.", "The gradients are those of the magnetic state, whose order, uneven filling of the orbitals or slight distortion can give a site a gradient or an asymmetry that the structure's symmetry forbids.", "The remaining notes are on the crystal's structure and ground state.", "r²SCAN puts the magnetic metals Cr, Fe and Co too low in energy beside many of their compounds, so one that has been made can seem unstable, most of all where that element is among its competing phases.", "r²SCAN can give a metal moments that are too large, or that the real one lacks, and can choose the wrong order."], "caution": "The crystal's structure or ground state is in some doubt; see the notes after the results.", "values": {"sites": {"Ru": {"isomer_shift_mm_per_s": -0.26, "quadrupole_coupling_mm_per_s": -0.02, "Vzz_1e21_V_per_m2": -0.23, "asymmetry": 0, "Vzz_axis": "along ⟨100⟩", "contact_hyperfine_field_T": null}}}, "structure": {"cell": {"a": 5.903}, "sites": [["V", "4a", 0, 0, 0], ["Fe", "4c", 0.25, 0.25, 0.25], ["Ru", "4d", 0.75, 0.75, 0.75], ["Ge", "4b", 0.5, 0.5, 0.5]], "relaxed_in": "r²SCAN", "starting_structure": "a calculated one from the Open Quantum Materials Database"}, "ground_state": {"method": "r²SCAN", "program": "dft", "energy_above_hull_meV_per_atom": 70, "magnetic_order": "antiferromagnetic"}, "notes_on_the_results": {"notes": ["At Ru the calculation gives a contact hyperfine field of size 18.5 T.", "By Löwdin's projections, Ru's d orbitals hold 7.53 electrons, and dxy + dx²−y² − (dxz + dyz)/2 − dz² is −0.01, with z along the axis of Vzz. These counts move charge from anions to cations, so they compare only between sites with like neighbours, and to about 0.03 electron. A positive imbalance makes Vzz more positive, but uneven p orbitals, which aren't counted, often outweigh it.", "The structure's symmetry would allow no gradient at Ru, but the magnetic order, or a distortion too slight to be shown, breaks that symmetry.", "The remaining notes are on the crystal's structure and ground state.", "In its magnetic order, a distortion strains the crystal by up to 3.0%, which is averaged out in the structure that is given."]}, "run_times": {"this_property": ["r²SCAN single point with electric field gradients, 2 runs (8 atoms, spin-polarised): 66 s (1,694 k-points) and 2.0 min (3,872 k-points) on 16 vCPUs (AMD EPYC).", "r²SCAN single point (8 atoms, 864 k-points, spin-polarised): 2.8 min on 4 vCPUs (AMD EPYC).", "Together these used 61 vCPU-minutes."]}}